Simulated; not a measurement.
{"formula": "CaMgF4", "space_group": "C2/c", "property": "elastic stiffness", "method": {"name": "r²SCAN, from the stresses under strains of about 1% with the atoms relaxed, at 0 K", "program": "dft", "known_error": "In our tests of r²SCAN on semiconductors and insulators without moments, the bulk modulus was typically 6% from the measured one (167 crystals), and the shear modulus 4%, mostly too high (57)."}, "notes": ["The constants are the independent ones, in Voigt's notation, with x along a and y in the plane of a and b.", "The first three moduli are a polycrystal's, as Hill's means of Reuss's and Voigt's bounds, and they give the sound speeds and the Debye temperature. The hydrostatic bulk modulus is a single crystal's, in the limit of zero pressure. The minimum conductivity is Cahill's estimate of what vibrations alone would carry in the same solid fully disordered, at high temperature, and isn't the crystal's.", "An elastically stable crystal can still have unstable vibrations.", "The remaining notes are on the crystal's structure and ground state.", "The gap of a halide in r²SCAN is typically 25 to 35% too narrow, by our tests."], "caution": "The crystal's structure or ground state is in some doubt; see the notes after the results.", "structure": {"cell": {"a": 6.907, "b": 10.84, "c": 5.081, "beta": 129.5}, "sites": [["Ca", "4e", 0, 0.1375, 0.25], ["Mg", "4e", 0, 0.5882, 0.25], ["F", "8f", 0.1494, 0.2907, 0.6493], ["F", "8f", 0.238, 0.4711, 0.2339]], "relaxed_in": "r²SCAN", "starting_structure": "a calculated one from the Alexandria database"}, "values": {"bulk_modulus_GPa": 85.1, "shear_modulus_GPa": 43.2, "young_modulus_GPa": 111, "poisson_ratio": 0.28, "elastically_stable": true, "elastic_constants_GPa": {"C11": 158, "C12": 42.1, "C13": 68.7, "C22": 131, "C23": 58.2, "C33": 146, "C44": 43.6, "C55": 50.9, "C66": 36.0, "C15": -1.4, "C25": -1.8, "C35": -6.1, "C46": -1.6}, "density_g_per_cm3": 3.18, "hydrostatic_bulk_modulus_GPa": 84.3, "bulk_modulus_bounds_GPa": [84.3, 85.8], "shear_modulus_bounds_GPa": [42.6, 43.8], "universal_anisotropy_index": 0.16, "bulk_over_shear_modulus": 1.97, "young_moduli_along_x_y_z_GPa": [124, 106, 102], "linear_compressibilities_along_x_y_z_per_TPa": [3.6, 5.1, 3.15], "longitudinal_sound_speed_km_per_s": 6.7, "transverse_sound_speed_km_per_s": 3.69, "mean_sound_speed_km_per_s": 4.11, "debye_temperature_K": 531, "minimum_lattice_thermal_conductivity_W_per_m_K": 1.5}, "ground_state": {"method": "r²SCAN", "program": "dft", "energy_above_hull_meV_per_atom": 36, "magnetic_order": "none"}, "notes_on_the_results": {"notes": ["The remaining notes are on the crystal's structure and ground state.", "Learned potentials relaxed some other structures of this formula and put them higher, and DFT didn't calculate them, so one may still be lower."]}, "run_times": {"this_property": ["r²SCAN relaxation in a fixed cell for the elastic constants, 9 runs (12 atoms, 144 k-points): from 13 s to 83 s (both of those: 4 steps) on 4 vCPUs, summing to 5.7 min."]}}